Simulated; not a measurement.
{"formula": "Cs4BaV6O18", "space_group": "R3c", "property": "Bader charges", "method": {"name": "r²SCAN, with Bader's analysis of the density", "program": "our DFT code", "known_error": "In our tests on over 100 crystals, our DFT code's and VASP's mean charges of an element differed by 0.01 e in the median, and by about 0.3 e at most, in perchlorates, where our DFT code's match a calculation with all the electrons."}, "notes": ["Sites are numbered by element in the order of the structure's list, and are given only where an element's atoms differ by 0.05 e or more.", "A Bader charge is not an oxidation state: in a salt it's usually smaller, and in an alloy it also counts how the atoms share the space.", "Our own script averages the atoms' charges, and gives any maximum of the density on a bond between two like atoms of a non-metal or metalloid to those atoms.", "The remaining notes are on the crystal's structure and ground state.", "In a chromate or an alkali metal's vanadate, the gap in r²SCAN can be too wide, as four were by 15 to 23% in our tests."], "values": {"mean_charges_e": {"Cs": 0.9, "Ba": 1.69, "V": 2.24, "O": -1.04}, "charges_of_unlike_sites_e": {"O1": -1.14, "O2": -1.14, "O3": -0.95, "O4": -0.99, "O5": -1.0, "O6": -1.02}, "mean_basin_volumes_Å3": {"Cs": 35.2, "Ba": 24.7, "V": 7.8, "O": 18.6}}, "structure": {"cell": {"a": 13.991, "c": 19.894}, "sites": [["Cs", "6a", 0, 0, 0], ["Cs", "18b", 0.0098, 0.4145, 0.0062], ["Ba", "6a", 0, 0, 0.2309], ["V", "18b", 0.0569, 0.2426, 0.1417], ["V", "18b", 0.1284, 0.4047, 0.5329], ["O", "18b", 0.0077, 0.3364, 0.8241], ["O", "18b", 0.031, 0.5155, 0.7395], ["O", "18b", 0.0283, 0.2078, 0.9229], ["O", "18b", 0.099, 0.5473, 0.3762], ["O", "18b", 0.1532, 0.0386, 0.1248], ["O", "18b", 0.1892, 0.0839, 0.8118]], "relaxed_in": "r²SCAN", "starting_structure": "a calculated one from the Materials Project"}, "ground_state": {"method": "r²SCAN", "program": "our DFT code", "energy_above_hull_meV_per_atom": 0, "magnetic_order": "none"}, "notes_on_the_results": {"notes": ["The basins leave out 3% of the cell, where the density is under 0.001 electrons per bohr³."]}, "run_times": {"this_property": ["Our DFT code, r²SCAN single point with Bader charges (58 atoms, 50 k-points): 62 s on 16 vCPUs (AMD EPYC)."]}}